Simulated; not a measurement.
{"formula": "ScHf2NiIr2Al3", "space_group": "Amm2", "property": "surface energy and work function", "of": {"face": "(0 1 0)", "terminations": ["Al, with Ir at 0.58 Å beneath it as cut", "ScNiAl, with Al at 1.52 Å beneath it as cut"]}, "method": {"name": "r²SCAN on a slab", "program": "dft", "known_error": "In our r²SCAN tests, work functions were 0.2 eV too low on average and up to 0.7 (37 faces of 16 crystals), and five elements' mean surface energies within 21% of measurement; compounds' are untested."}, "notes": ["The slab has no spin, so any moment that Ni would take up at the face is left out.", "The surface stress is rough: in our test on one face of a metal, it went from 0.8 to 1.9 N/m with the mesh and the thickness.", "The cut breaks 8.3 Hf–Al (3.02 Å), 8.3 Ni–Al (2.46 Å), 8.3 Sc–Al (3.01 Å), 8.3 Sc–Ir (2.78 Å), 4.2 Hf–Ni (2.84 Å) and 4.2 Ir–Al (2.73 Å) bonds per nm², for the two new faces together.", "The slab's two sides differ, so its energy and stress are their means, and any pair of numbers is in the order of the terminations.", "The slab is bare and stoichiometric. A learned potential (PET-OMat) chose its cut and starting positions, from which r²SCAN relaxed it, with its middle held. A reconstruction may have been missed, and no other thickness was tried.", "The values leave out spin–orbit coupling."], "structure": {"cell": {"a": 3.359, "b": 12.356, "c": 7.141}, "sites": [["Sc", "2a", 0, 0, 0], ["Hf", "4d", 0, 0.2012, 0.3957], ["Ni", "2a", 0, 0, 0.5895], ["Ir", "4e", 0.5, 0.1696, 0.0988], ["Al", "2b", 0.5, 0, 0.343], ["Al", "4e", 0.5, 0.123, 0.7222]], "relaxed_in": "r²SCAN", "starting_structure": "a calculated one from the Open Quantum Materials Database", "slab": {"atoms": 27, "thickness_A": 18.5, "surface_cell": {"a": 3.36, "b": 7.14, "gamma": 90.0}}}, "values": {"mean_surface_energy_J_per_m2": 2.07, "work_function_eV": [4.59, 4.02], "mean_tensile_surface_stress_averaged_over_directions_N_per_m": 1.2, "outer_atoms_move_out_from_slab_middle_A": [{"Al": -0.05}, {"Ni": -0.17, "Sc": -0.11, "Al": -0.04}]}, "ground_state": {"method": "r²SCAN", "program": "dft", "energy_above_hull_meV_per_atom": 28, "magnetic_order": "none"}, "notes_on_the_results": {"notes": ["Another cut of this face gives 2.09 J/m², as the mean of its two sides."]}, "run_times": {"this_property": ["The learned potential PET-OMat, first guess at the structure, which DFT may not use (9 atoms): 10 s on 4 vCPUs (AMD EPYC).", "The learned potential PET-OMat, screening and relaxations of candidate slabs, 3 runs (at most 112 atoms): from 62 s (1 face) to 4.4 min (12 faces) on 16 vCPUs (AMD EPYC), summing to 6.5 min.", "r²SCAN relaxation in a fixed cell, 5 runs (cell with vacuum): from 59 s (27 atoms, 66 k-points, 5 steps) to 4.2 min (54 atoms, 33 k-points, 6 steps) on 16 vCPUs, summing to 13 min.", "r²SCAN single point, 10 runs: from 27 s (9 atoms, 1,496 k-points) to 4.8 min (54 atoms, 68 k-points, cell with vacuum) on 16 vCPUs, summing to 17 min.", "Together these used 9.7 vCPU-hours.", "These runs were for 5 cuts of its faces together."]}}